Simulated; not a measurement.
{"formula": "Zn2Mo3O8", "space_group": "P6_3mc", "property": "the paramagnet's gap, local moments and mass enhancement, from its d electrons' repulsion", "method": {"name": "DFT+DMFT, starting from the crystal as relaxed in r²SCAN+U (U = 2.7 eV on Mo)", "program": "w2dynamics 1.1.5; Quantum ESPRESSO 7.5; TRIQS 4.0.2", "settings": {"double_counting": "following", "kelvin": 600, "anion_u": true}, "run_in": "r²SCAN+DMFT at 600 K", "by_quantity": ["band gap: r²SCAN+DMFT at 600 K, paramagnetic"], "in_general": "Dynamical mean-field theory solves open d shells' density–density repulsion by quantum Monte Carlo, without magnetic order, spin–orbit coupling or correlations between atoms. It starts from DFT, with a fixed U lowering anions' p levels. U is from linear response (±0.5 eV), and J 70% of the atom's. Gaps are mostly within 1 eV of measurement (Fe₂O₃'s is nearly doubled), γ within about threefold. Some Mott insulators stay metallic. Its bands are r²SCAN's, or PBEsol's if that loop fails, lets a d count run away or loses a high spin. In our tests its gaps on r²SCAN's and PBEsol's bands differed by up to about 0.8 eV, either way. On r²SCAN's its γ was lower in 9 of 10 metals, typically by 15%, and so further below measurement in 8. On r²SCAN's bands over a third of the high-spin oxides of Mn, Fe and Co didn't settle, and so got no values. On PBEsol's, the fluoride MnF₂'s gap is 2 to 4 eV too narrow. Quantum ESPRESSO gives the bands and U. TRIQS gives the orbitals and lattice sums, and w2dynamics the Monte Carlo, which TRIQS repeats. Our own scripts run the loop, fit the self-energy, and derive gaps, masses and γ.", "caveats": ["A broad band may give none, though it holds many states. The gap is found from a self-energy that is continued from imaginary frequencies, so gaps that differ by under about 0.4 eV may differ only by noise.", "Hund's coupling, the double counting and the use of a U on anions were chosen here to suit measured gaps, masses and heat capacities, perhaps including this crystal's."]}, "notes": ["DFT+DMFT of the paramagnet at 600 K, by w2dynamics and TRIQS on Quantum ESPRESSO's r²SCAN bands without spin (with a GGA's pseudopotentials). The p levels are lowered by a fixed U, from linear response in other compounds: 8 eV on O. The d shells have U from linear response in PBEsol and J at 70% of the free atom's: 3.7 and 0.53 eV for Mo."], "values": {"paramagnet's_state_by_DMFT_(insulator_semimetal_bad_metal_damped_metal_or_Fermi_liquid)": "insulator", "paramagnet's_gap_by_DMFT_in_eV": 1.7, "magnetic_ions'_share_of_the_states_at_the_poorer_edge_of_the_gap_by_DMFT_taken_as_0_if_there_is_no_gap_or_a_wide_band_sets_it_in_%": 0, "mass_enhancement_by_DMFT": null, "electronic_heat_capacity_coefficient_γ_by_DMFT_per_formula_unit_in_mJ/(mol_K²)": null, "paramagnet's_largest_lasting_local_moment_along_one_axis_by_DMFT_in_μB": 0.1, "largest_instantaneous_local_moment_along_one_axis_by_DMFT_in_μB": 1.55}, "structure": {"cell": {"a": 5.773, "c": 9.91}, "sites": [["Zn", "2b", "1/3", "2/3", 0], ["Zn", "2b", "1/3", "2/3", 0.4318], ["Mo", "6c", 0.1454, 0.8546, 0.6982], ["O", "2a", 0, 0, 0.0554], ["O", "2b", "1/3", "2/3", 0.8039], ["O", "6c", 0.1669, 0.8331, 0.3146], ["O", "6c", 0.4882, 0.5118, 0.5831]], "relaxed_in": "r²SCAN+U (U = 2.7 eV on Mo)", "starting_structure": "a measured one from the Crystallography Open Database"}, "notes_on_the_results": {"notes": ["The paramagnet is an insulator, with a gap of 1.7 eV, where the bands have a gap of 1.8 eV. In their nearest 0.5 eV, the main bodies of states are 78% Mo d on the filled side and 77% Mo d on the empty one.", "Mo's d shell holds 3.71 electrons with its share of the bonds (3.78 in the bands), and that number fluctuates by ±1.11. Electrons in each orbital: t₂g 1.06; t₂g 1.18; t₂g 0.54; eg 0.44; eg 0.50.", "Mo's moment is 1.55 μB at any instant, as a root mean square along one axis, and 0.08 μB of that lasts rather than being screened. Its d states peak at about −7.6, −1.8, −0.9, +1.3, +2.6 and +4.9 eV from the middle of the gap. Peaks that lie over 1 eV away are rough, and may merge. A broad band may give none, though it holds many states. The gap is found from a self-energy that is continued from imaginary frequencies, so gaps that differ by under about 0.4 eV may differ only by noise."]}, "run_times": {"this_calculation": ["Quantum ESPRESSO, DFPT@PBEsol linear-response Hubbard U with its ground state (26 atoms, 1 perturbed atom, coarse k- and q-meshes): 23 min on 16 vCPUs (AMD EPYC)."]}}